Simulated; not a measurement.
{"formula": "Sc3Fe2RhGe3", "space_group": "Amm2", "property": "plasma frequency and Fermi velocity", "method": {"name": "r²SCAN", "program": "The DFT code and BoltzTraP2 26.3.1", "known_error": "In our tests on 28 metals, its plasma frequencies missed the measured ones by 13% in the median and were mostly too high, most of all in the magnets Fe and FeSn, at 1.7 and 2.6 times the measured."}, "notes": ["BoltzTraP2 interpolated the bands from 335 irreducible k-points. The sums over the Fermi surface are at 300 K, without spin–orbit coupling. The plasma frequency is Drude's, unscreened. All electrons are taken to have one mean free path λ, which isn't calculated. Correlations that make electrons heavier are left out.", "These are the figures of the magnetic order that is given, and can change much with that order.", "The remaining notes are on the crystal's structure and ground state.", "r²SCAN puts the magnetic metals Cr, Fe and Co too low in energy beside many of their compounds, so one that has been made can seem unstable, most of all where that element is among its competing phases.", "r²SCAN can give a metal moments that are too large, or that the real one lacks, and can choose the wrong order."], "caution": "The crystal's structure or ground state is in some doubt; see the notes after the results.", "structure": {"cell": {"a": 3.813, "b": 11.516, "c": 6.661}, "sites": [["Sc", "2a", 0, 0, 0], ["Sc", "4d", 0, 0.2086, 0.3537], ["Fe", "4e", 0.5, 0.1225, 0.6907], ["Rh", "2b", 0.5, 0, 0.3284], ["Ge", "2a", 0, 0, 0.5782], ["Ge", "4e", 0.5, 0.1689, 0.0635]], "relaxed_in": "r²SCAN", "starting_structure": "a calculated one from the Open Quantum Materials Database"}, "values": {"plasma_frequency_eV": 2.41, "rms_fermi_velocity_1e5_m_per_s": 3.02, "resistivity_times_mean_free_path_1e-16_ohm_m2": 26.6, "lowest_plasma_frequency_eV": 0.64, "highest_plasma_frequency_eV": 3.88, "resistivity_times_mean_free_path_along_best_axis_1e-16_ohm_m2": 10.6, "resistivity_times_mean_free_path_along_worst_axis_1e-16_ohm_m2": 293}, "ground_state": {"method": "r²SCAN", "program": "dft", "energy_above_hull_meV_per_atom": 34, "magnetic_order": "antiferromagnetic"}, "notes_on_the_results": {"notes": ["The plasma frequency is 3.88 eV along a, 1.39 along c and 0.64 along b, with a root mean square of 2.41. On their own k-mesh, these sums have 0.40 states per eV and atom at the Fermi level.", "The resistivity times λ is 10.6 × 10⁻¹⁶ Ω m² along a, 66.5 along c and 293 along b, with a harmonic mean of 26.6.", "The remaining notes are on the crystal's structure and ground state.", "Against the structure on which the magnetic orders were first compared, the lowest one's relaxation strains the crystal by up to 1.8% and shifts atoms by up to 0.12 Å."]}, "run_times": {"this_property": ["r²SCAN single point with band energies, 5 runs (18 atoms, 324 k-points, spin-polarised): from 67 s (bands at 54 k-points) to 3.2 min (bands at 320 k-points) on 16 vCPUs (AMD EPYC), summing to 12 min.", "BoltzTraP2, band interpolation and Boltzmann transport, 3 runs (18 atoms, 22 bands): from 5 s (54 irreducible k-points) to 5 s (335 irreducible k-points) on 4 vCPUs (AMD EPYC), summing to 15 s.", "Together these used 3.1 vCPU-hours."]}}